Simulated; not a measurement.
{"formula": "YPd6Cu5", "space_group": "Cmmm", "property": "optical response and colour of a metal", "method": {"name": "r²SCAN", "program": "dft", "known_error": "In our tests on 21 metals, its reflectance near 633 nm missed the measured one by 4 percentage points in the median, but by 19 to 28 in copper, TiN and AuAl₂, and in an earlier test by 38 in VN."}, "notes": ["The spectrum is that of independent particles, without local fields or spin–orbit coupling. The free electrons' damping isn't calculated, but taken as 0.1 eV. The transitions between bands are smeared by 0.1 eV, and their lifetimes, which would smooth peaks and dips, are left out.", "A reflectance is a flat surface's at normal incidence, and the colour is that of its mirror reflection in daylight. They and ε are means over polarisations. The film is free-standing and has that mean ε, and the sunlight is AM1.5G. The sphere is far smaller than the wavelength, and a value for a range is a mean over photon energy.", "r²SCAN puts the filled d bands of Cu too high, so any transitions from them begin too low, in a true metal by some tenths of an eV.", "The lowest plasmon is taken as the first energy at which ε₁ rises through zero with an ε₂ under 2, or under 5 if that zero is sharp."], "values": {"unscreened_plasma_energy_of_free_electrons_eV": 4.35, "least_unscreened_plasma_energy_over_polarisations_eV": 4.23, "polarisation_of_plasmon_and_onset": "none, as they are those of the mean ε", "lowest_plasmon_eV": null, "interband_onset_eV": null, "reflectance_percent": {"450 nm": 56, "550 nm": 55, "633 nm": 55, "650 nm": 55}, "permittivity_at_633_nm": {"ε1": -0.35, "ε2": 20}, "interband_ε2": {"0.5 eV": 76, "0.75 eV": 34, "1 eV": 24, "1.25 eV": 23, "1.5 eV": 21, "2 eV": 20, "3 eV": 14, "5 eV": 6.4}, "plasmonic_quality_−ε1/ε2_at_633_nm": 0.02, "colour_CIELAB": {"L*": 79, "a*": 0, "b*": -1, "C*": 1}, "sunlight_absorbed_by_an_opaque_piece_percent": 40, "daylight_through_a_10_nm_film_percent": 23, "width_of_hyperbolic_range_eV": 0.0, "absorption_of_a_small_sphere_in_water_um2_per_um3": {"400 to 700 nm": 15, "700 to 1350 nm": 6.0}, "mean_interband_ε2_from_800_to_2500_nm": 31}, "structure": {"cell": {"a": 4.064, "b": 12.148, "c": 6.997}, "sites": [["Y", "2a", 0, 0, 0], ["Pd", "4l", 0, 0.5, 0.2691], ["Pd", "8n", 0, 0.171, 0.2649], ["Cu", "2d", 0, 0, 0.5], ["Cu", "4i", 0, 0.3215, 0], ["Cu", "4j", 0, 0.3363, 0.5]], "relaxed_in": "r²SCAN", "starting_structure": "a calculated one from the Alexandria database"}, "ground_state": {"method": "r²SCAN", "program": "dft", "energy_above_hull_meV_per_atom": 56, "magnetic_order": "none"}, "notes_on_the_results": {"notes": ["The free electrons' plasma energy is 4.35 eV (4.5 along a, 4.4 along b and 4.2 along c). The mean ε₁ first rises through zero at 1.66 eV, but with an ε₂ of 21 that is too damped to count as a plasmon. The mean ε has no plasmon up to 24 eV.", "The mean ε₂ of the transitions between bands is already over 1 at 0.3 eV, the lowest energy that is looked at, so no onset is given.", "At 633 nm, by axis, ε is 0.94 + 24i along a, 0.65 + 22i along b and −2.6 + 16i along c. Depending on the polarisation, it reflects 56% along a, 54% along b and 54% along c, a contrast of 2 points.", "The absorption of a small sphere of it in water has no strong, clear peak between 0.5 and 5 eV, but rises to 75 μm² per μm³ by 5 eV. The sphere's plasmon needs ε₁ near −3.5 and a small ε₂.", "From 1.36 eV to 2.05 eV, ε₁ is negative for one polarisation and positive for another, and that is the widest of several such stretches. But to count as hyperbolic it has to be larger in size than ε₂ in both, and no such range is 0.05 eV wide. Within that stretch it comes nearest at 1.64 eV, where ε is 5.6 + 21i along a, 0.17 + 22i along b and −6.1 + 21i along c."]}, "run_times": {"this_property": ["r²SCAN single point with independent-particle optics (12 atoms, 384 k-points, 198 bands, k·p interpolation between the k-points): 6.3 min on 4 vCPUs (AMD EPYC)."]}}